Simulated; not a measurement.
{"formula": "CdIn2O4", "space_group": "Fd-3m", "property": "relaxed structure and ground state", "method": {"name": "r²SCAN+D4", "program": "dft", "in_general": "The crystal is relaxed with density functional theory in a plane-wave PAW code, using r²SCAN+D4, with spin. That is r²SCAN, a meta-GGA functional, with the D4 correction for dispersion forces. DFT starts from a learned potential's guess (PET-MAD or PET-OMat) where that lies near the starting structure, and from the starting structure too where the guess goes far. A few collinear magnetic orders are tried wherever a moment survives, and the relaxation keeps the starting symmetry unless such an order lowers it. All this is at 0 K, for perfectly ordered crystals, without zero-point energy, spin–orbit coupling or a Hubbard U. D4 adds an attraction between pairs of atoms, whose strength goes by their elements, their numbers of neighbours and their estimated charges, and a term for triples. For many elements the pairs' strength can change abruptly with the number of neighbours, which put steps of up to 40 meV per atom in the energies of their measured crystals as we scaled the cells. Such steps turned up with Be, Na, Mg, K, Ca, Cr, Mn, Fe, Co, Ni, Rb, Sr, Tc, Ru, Pd, In, Sn, Cs, Ba, Eu, Re, Os, Tl and Pb, though seldom with some of them. Smaller ones, of up to about 7 meV per atom, also turned up with some of the other elements, most often Mo and W.", "caveats": ["It is calculated as a normal spinel, with all the Cd on the tetrahedral sites. Real samples can be partly inverted."]}, "notes": ["The dispersion term of r²SCAN+D4 can change abruptly with an atom's number of neighbours. As we scaled measured crystals' cells, this put steps of up to 8 meV per atom in the energies of some with In. We didn't check this crystal or its elements' references for such a step. One could make its cell and energy wrong."], "values": {"volume_Å3_per_atom": 13.81, "density_g_per_cm3": 6.98, "formation_energy_eV_per_atom": -1.74, "band_gap_eV": 1.6, "least_direct_gap_eV": 1.66, "magnetic_order": "none"}, "structure": {"origin_choice": 2, "cell": {"a": 9.178}, "sites": [["Cd", "8a", 0.125, 0.125, 0.125], ["In", "16d", 0.5, 0.5, 0.5], ["O", "32e", 0.263, 0.263, 0.263]], "relaxed_in": "r²SCAN+D4", "starting_structure": "a measured one from the Crystallography Open Database", "before_relaxation": {"space_group": "Fd-3m", "origin_choice": 2, "cell": {"a": 9.166}, "sites": [["Cd", "8a", 0.125, 0.125, 0.125], ["In", "16d", 0.5, 0.5, 0.5], ["O", "32e", 0.26, 0.26, 0.26]]}}, "measured": ["Measured at an unlisted temperature: a = 9.166 Å (Zeitschrift für Kristallographie 140, 410, 1974; COD 8104161). The relaxed volume is 0.4% larger. In the measured cell, the relaxed fractional coordinates put every atom within 0.05 Å of its measured place."], "notes_on_the_results": {"notes": ["Relaxed CdIn₂O₄: space group Fd-3m, 14 atoms in the primitive cell, 13.81 Å³ per atom, 6.98 g/cm³", "Neighbours: Cd has 4 O at 2.19 Å [CdO₄ tetrahedron]. In has 6 O at 2.18 Å [InO₆ octahedron, angles 84 to 96°]. O has 3 In at 2.18 Å and 1 Cd at 2.19 Å. The shortest In–In distance is 3.24 Å, Cd–In 3.81 Å and Cd–Cd 3.97 Å.", "Formation energy: −1.740 eV per atom, from hcp Cd (space group P6_3/mmc), fcc In (space group Fm-3m, not its usual form) and O₂ molecules.", "Magnetism: no moments survive from a start with parallel spins.", "Band gap (r²SCAN+D4): 1.60 eV, indirect, from L to Γ. The least direct gap is 1.66 eV, at Γ."]}, "run_times": {"this_calculation": ["r²SCAN+D4 single point, 2 runs (14 atoms): 5 s (6×6×6 k-mesh) and 10 s (4×4×4 k-mesh, spin-polarised) on 4 vCPUs.", "r²SCAN+D4 relaxation (14 atoms, 4×4×4 k-mesh, 5 steps): 6 s on 4 vCPUs (AMD EPYC).", "r²SCAN+D4 single point with band energies, 2 runs (14 atoms, 4×4×4 k-mesh): 6 s (bands at 32 k-points) and 7 s (bands at 16 k-points) on 4 vCPUs (AMD EPYC).", "Together these used 2.3 vCPU-minutes."]}}